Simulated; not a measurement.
{"formula": "Y2Sc3Rh2", "space_group": "C2/m", "property": "Bader charges", "method": {"name": "r²SCAN, with Bader's analysis of the density", "program": "our DFT code", "known_error": "In our tests on over 100 crystals, our DFT code's and VASP's mean charges of an element differed by 0.01 e in the median, and by about 0.3 e at most, in perchlorates, where our DFT code's match a calculation with all the electrons."}, "notes": ["Sites are numbered by element in the order of the structure's list, and are given only where an element's atoms differ by 0.05 e or more.", "A Bader charge is not an oxidation state: in a salt it's usually smaller, and in an alloy it also counts how the atoms share the space.", "Our own script averages the atoms' charges, and gives any maximum of the density on a bond between two like atoms of a non-metal or metalloid to those atoms.", "Electrons between the atoms, as in an electride, count as an atom's unless the density has a maximum there."], "caution": "The crystal's structure or ground state is in some doubt; see the notes after the results.", "structure": {"cell": {"a": 11.548, "b": 3.687, "c": 8.504, "beta": 117.33}, "sites": [["Y", "4i", 0.343, 0, 0.2025], ["Sc", "2a", 0, 0, 0], ["Sc", "4i", 0.1226, 0, 0.4334], ["Rh", "4i", 0.3364, 0, 0.7633]], "relaxed_in": "r²SCAN", "starting_structure": "a calculated one from the Alexandria database"}, "values": {"mean_charges_e": {"Y": 1.21, "Sc": 1.03, "Rh": -2.76}, "charges_of_unlike_sites_e": {"Sc1": 1.11, "Sc2": 0.99}, "mean_basin_volumes_Å3": {"Y": 20.6, "Sc": 16.6, "Rh": 35.0}}, "ground_state": {"method": "r²SCAN", "program": "our DFT code", "energy_above_hull_meV_per_atom": 27, "magnetic_order": "ferromagnetic", "kind_of_order_is_decided_in_this_method": false}, "notes_on_the_results": {"notes": ["The remaining notes are on the crystal's structure and ground state.", "The magnetic order is undecided, since a rougher run with opposed spins, which are slight within the atomic spheres, ended near or below parallel spins and wasn't followed up. DFT often gives a metal weak moments that the real one lacks, so this one's may not be real."]}, "run_times": {"this_property": ["Our DFT code, r²SCAN single point with Bader charges (7 atoms, 640 k-points, spin-polarised): 50 s on 16 vCPUs (AMD EPYC)."]}}